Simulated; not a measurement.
{"step": "O–H → H on another O, sought towards the channel's middle, in a cell of charge +1", "site": "one of the stack's own O atoms", "place": "2.0 Å into the amorphous HfO₂ from interface 1, amorphous InGa₃Zn₂O₈ under amorphous HfO₂", "stack": "amorphous HfO₂ on amorphous InGa₃Zn₂O₈", "series": ["a proton's hop in amorphous HfO₂, towards the channel's middle, in a stack of amorphous HfO₂ on amorphous InGa₃Zn₂O₈, by its depth at interface 1, amorphous InGa₃Zn₂O₈ under amorphous HfO₂"], "model": "The clean cell has 260 atoms and is 11.0 × 11.0 Å in the plane. It repeats 14 Å of amorphous InGa₃Zn₂O₈ and 12 Å of amorphous HfO₂, with no vacuum. The periodic stack has 14 Å of amorphous InGa₃Zn₂O₈ and 12 Å of amorphous HfO₂, with two abrupt interfaces and no hydrogen. Both glasses were melted and quenched together, with walls to keep their cations from mixing, on the learned potential NEP89, and then annealed on the learned potential PET-MAD, while a restraint kept the layers from polarising along the normal. This one was chosen from 8 that r²SCAN relaxed, by their energies, gaps, built-in fields and odd coordinations. It was quenched as InGaZnO₄, and Ga then replaced half of the In, evenly in depth and on the sites with fewer neighbours. r²SCAN aged it by keeping whichever of 601 local disturbances lowered it, and relaxed its atoms and its period at a fixed area. The glass rearranged on that replacement, with atoms moving by up to 2.3 Å, so a site may have other neighbours than in the InGaZnO₄ stack. It is one model of many possible local structures.", "method": "Plane-wave PAW DFT in our DFT code, with waves that fade out about a cutoff of 510 eV and end at 561, the one k-point (¼, ¼, ¼) and 0.01 eV of Gaussian smearing. A model of springs sketched routes for this step, with its possible partners and the sides from which they meet. A learned potential followed those, and proposed 2 routes. The meta-GGA r²SCAN took a single point at each one's top, and relaxed the ends of each, with all atoms free in a fixed lattice. It ran a climbing-image nudged elastic band of five inner images on 1 of them. The screened hybrid HSE06 then relaxed that route's ends and band again. The values in the double range-separated hybrid HISS are single points on HSE06's structures. A charge's periodic images are removed by this study's own solution of Komsa and Pasquarello's model for layered dielectrics. A band edge is the bulk's in the same functional, lined up by the potential in its layer. Every functional's start, top and end were solved with a search for lower electronic states. This is one step at one site of one model, and another mechanism can be lower. The energies have no vibrations, tunnelling or temperature.", "known_errors": "Against 10 measured activation energies of H₂'s reaction with dangling bonds and of the H's loss, with zero-point terms, HSE06 was 0.35 eV off on average (16% of their size). That missed our marks, but beat predicting no change between like cases. The others' mean misses were: HISS 0.36 eV (17%), r²SCAN 0.39 eV (18%). At the Si and Ge of a channel, its barriers counted from H₂ in the gas were on average 0.33 eV too low (21%), and its energies to free an H atom 0.48 eV too high (18%). Some of the measured barriers count from H₂ dissolved in the oxide, which could move that first error by 0.1 eV (6%) either way. Those are all in Si, SiGe, SiC or SiO₂, and no other material's, passivant's or step's energy was checked. In 162 cases drawn at random, a wider search from another seed found a top over 0.1 eV lower in r²SCAN for 11, by up to 1.05 eV (65% of its barrier). In 124 cases, VASP's r²SCAN barrier on the same structures differed by 0.01 eV on average (0.9%).", "notes": ["In r²SCAN another route's start, with the reactants placed otherwise, lies 0.31 eV under this one's, so the barrier from there is that much higher.", "In r²SCAN another route's end, with the products placed otherwise, lies 0.11 eV under this one's, so the barrier from there is that much higher."], "conventions": "The reaction energy is the end's less the start's. Each is this route's own local minimum, with the reactants or the products side by side, and their lowest form can lie well under it. Atoms keep their numbers in the clean stack, but for added ones and the site's own H, which follow those, and z runs across the layers. Each near atom is given in one periodic image, so a bond may cross the cell's edge. An IAO charge is an atom's charge in our DFT code's intrinsic atomic orbitals. This thin cell's gap is wider than the bulk's, so it can hold a carrier on atoms that it would leave in a thick layer.", "bonds_in_HSE06": {"broken": ["O193–H261"], "formed": ["Zn57–O193", "O237–H261"]}, "barrier_eV": {"HSE06": 0.36, "HISS": 0.39, "r²SCAN": 0.39}, "reverse_barrier_eV": {"HSE06": 0.92, "HISS": 0.95, "r²SCAN": 0.92}, "reaction_energy_eV": {"HSE06": -0.56, "HISS": -0.56, "r²SCAN": -0.53}, "agreement_of_the_functionals": {"spread_of_the_barrier": "0.03 eV, or 8% of HSE06's barrier", "all_give_the_reaction_energy_one_sign": true}, "paths": {"HSE06": {"distance_along_it_angstrom": [0.0, 0.5, 1.06, 1.58, 2.09, 2.65, 3.09], "uncorrected_energy_eV": [0.0, 0.03, 0.14, 0.35, -0.2, -0.54, -0.58], "lengths_angstrom": {"Zn57–O193": [2.79, 2.71, 2.58, 2.4, 2.44, 2.34, 2.24], "O193–H261": [0.97, 0.97, 0.98, 1.17, 1.74, 2.23, 2.36], "O237–H261": [2.42, 2.2, 1.81, 1.28, 0.99, 0.97, 0.97]}}, "r²SCAN": {"distance_along_it_angstrom": [0.0, 0.49, 1.04, 1.6, 2.06, 2.57, 3.02], "uncorrected_energy_eV": [0.0, 0.02, 0.14, 0.39, -0.1, -0.47, -0.54], "lengths_angstrom": {"Zn57–O193": [2.85, 2.76, 2.61, 2.41, 2.44, 2.37, 2.22], "O193–H261": [0.97, 0.97, 0.99, 1.19, 1.7, 2.17, 2.38], "O237–H261": [2.51, 2.27, 1.87, 1.29, 1.0, 0.98, 0.97]}}}, "hydrogen's_vibrations_in_r²SCAN": {"moving_atoms_with_all_others_held": ["H261"], "harmonic_modes_per_cm": {"start": [540, 913, 3543], "top": ["1071i", 1253, 1625], "end": [760, 895, 3495]}, "zero_point_energy_to_add_eV": {"barrier": {"H": -0.131, "D": -0.093}, "reverse_barrier": {"H": -0.141, "D": -0.1}, "reaction_energy": {"H": 0.009, "D": 0.007}}}, "rates": {"about": "Estimates as (kT/h) exp(−barrier/kT), with any zero-point term above, and with no entropy or tunnelling. They are for atoms that already lie as at that end, so the supply of a reactant isn't in them. A barrier under 0.15 eV has none, nor has a path with no top between its ends, or an end that is held or that lies over a dip. The isotope ratio is from the harmonic partition functions of the modes above. An error of 0.1 eV is a factor of 18 at 125 °C, and of 6 at 400 °C.", "forward at 125 °C": {"log10_per_second": {"HSE06": 10.0, "HISS": 9.6, "r²SCAN": 9.6}, "spread_in_decades": 0.4, "rate_over_that_with_D_for_every_moving_H": 3.6}, "forward at 400 °C": {"log10_per_second": {"HSE06": 11.4, "HISS": 11.2, "r²SCAN": 11.2}, "spread_in_decades": 0.2, "rate_over_that_with_D_for_every_moving_H": 2.4}, "reverse at 125 °C": {"log10_per_second": {"HSE06": 3.1, "HISS": 2.7, "r²SCAN": 3.1}, "spread_in_decades": 0.4, "rate_over_that_with_D_for_every_moving_H": 3.7}, "reverse at 400 °C": {"log10_per_second": {"HSE06": 7.3, "HISS": 7.1, "r²SCAN": 7.3}, "spread_in_decades": 0.2, "rate_over_that_with_D_for_every_moving_H": 2.4}}, "electrons_in_HSE06": {"gap of amorphous InGa₃Zn₂O₈, eV": 2.86, "start": {"iao_charges": {"H261": 0.37, "O193": -0.74, "O237": -0.85}}, "top": {"iao_charges": {"H261": 0.34, "O193": -0.82, "O237": -0.86}}, "end": {"iao_charges": {"H261": 0.37, "O193": -0.85, "O237": -0.78}}}, "ends_in_HSE06": {"start": [{"atom": "H261", "bonds_angstrom": {"O193": 0.965}}, {"atom": "O193", "bonds_angstrom": {"H261": 0.965, "Hf179": 2.237, "Hf178": 2.245, "Hf144": 2.253}, "bond_angles_degrees": [93.4, 100.8, 101.1, 102.7, 112.0, 139.7]}, {"atom": "O237", "bonds_angstrom": {"Ga15": 1.865, "Hf144": 1.975}, "bond_angles_degrees": [99.6]}], "end": [{"atom": "H261", "bonds_angstrom": {"O237": 0.969}}, {"atom": "O193", "bonds_angstrom": {"Hf178": 2.115, "Hf144": 2.13, "Hf179": 2.225, "Zn57": 2.245}, "bond_angles_degrees": [95.8, 96.7, 100.5, 102.8, 110.0, 142.7]}, {"atom": "O237", "bonds_angstrom": {"H261": 0.969, "Ga15": 1.986, "Hf144": 2.158}, "bond_angles_degrees": [97.6, 103.3, 110.2]}]}, "near_atoms_in_HSE06_angstrom": {"start": {"H261": [-0.51, -0.02, 0.85], "O193": [-0.21, -0.93, 0.97], "O237": [0.31, 0.48, -1.37], "Hf144": [0.93, -1.34, -0.93], "Zn57": [-2.58, -0.11, -0.26], "O190": [0.63, 1.21, 1.96], "O128": [2.3, -1.24, 0.63], "Hf179": [1.47, -0.65, 2.42], "O113": [-0.67, -2.61, -0.92], "Ga15": [1.81, 1.12, -2.27], "O73": [-2.47, 0.86, 1.46], "Hf178": [-1.06, -3.01, 1.06], "O182": [2.76, 1.7, -0.66], "O117": [-2.91, -1.8, 0.62], "O195": [2.81, -0.61, -1.91], "O212": [0.63, -1.6, -3.08], "O97": [0.66, -2.74, 2.35], "Hf168": [-1.23, 1.58, 3.0], "Hf171": [2.22, 2.56, 1.39], "Zn60": [0.0, 3.44, -1.28], "O82": [0.76, 2.7, -2.89], "O88": [-1.89, -2.57, 2.85]}, "top, those over 0.1 Å from the start": {"H261": [0.0, 0.0, 0.0], "O193": [-0.19, -0.87, 0.77], "O237": [0.32, 0.38, -1.18], "Hf144": [1.1, -1.55, -0.95], "Zn57": [-2.25, -0.06, -0.17], "O128": [2.36, -1.33, 0.67], "O113": [-0.58, -2.71, -1.0], "O73": [-2.56, 0.81, 1.55], "Hf178": [-1.07, -2.92, 1.0], "O117": [-2.85, -1.83, 0.47], "O212": [0.72, -1.55, -3.09], "O82": [0.71, 2.59, -2.82]}, "end, those over 0.1 Å from the start": {"H261": [0.32, 0.93, -0.36], "O193": [-0.25, -1.04, 0.81], "O237": [0.31, 0.54, -1.25], "Hf144": [0.94, -1.49, -0.89], "Zn57": [-2.09, -0.12, -0.11], "O190": [0.59, 1.2, 1.85], "Hf179": [1.33, -0.68, 2.33], "O113": [-0.69, -2.71, -1.01], "O73": [-2.55, 0.8, 1.55], "O212": [0.64, -1.45, -3.03], "Zn60": [-0.05, 3.52, -1.32]}}, "run_times": ["r²SCAN relaxation in our DFT code (260 atoms): 227 s on 16 vCPUs (AMD EPYC).", "r²SCAN single point with a search for lower states in our DFT code, 4 runs (260 to 261 atoms): 201 to 351 s each on 32 vCPUs (AMD EPYC, Intel Xeon).", "sketches of the reaction's routes from a model of springs: 7 s on 2 vCPUs (AMD EPYC).", "searches for saddles and their ends with a learned potential, and not DFT (261 atoms): 22 s on one shared H100.", "r²SCAN single point in our DFT code, 2 runs (261 atoms): 82 to 84 s each on 16 vCPUs (AMD EPYC).", "r²SCAN relaxation of a reaction's end in our DFT code, 4 runs (261 atoms): 172 to 356 s each on 16 vCPUs (AMD EPYC, Intel Xeon).", "r²SCAN elastic band in our DFT code (261 atoms): 737 s on 32 vCPUs (AMD EPYC).", "HSE06 relaxation in our DFT code (260 atoms): 405 s on 32 vCPUs (AMD EPYC).", "HSE06 single point with a search for lower states in our DFT code (260 atoms): 1,134 s on 32 vCPUs (AMD EPYC).", "HSE06 relaxation of a reaction's end in our DFT code, 2 runs (261 atoms): 24 to 29 s each on one H100.", "HSE06 elastic band in our DFT code (261 atoms): 112 s on one H200.", "HSE06 single point with a search for lower states in our DFT code, 2 runs (261 atoms): 62 to 63 s each on one H100.", "HSE06 single point with a search for lower states in our DFT code (261 atoms): 64 s on one H200.", "HISS single point with a search for lower states in our DFT code, 2 runs (261 atoms): 84 to 89 s each on one H100.", "HISS single point with a search for lower states in our DFT code (260 atoms): 1,857 s on 32 vCPUs (Intel Xeon).", "HISS single point with a search for lower states in our DFT code (261 atoms): 81 s on one H200.", "r²SCAN displacements of hydrogen in our DFT code, 3 runs (261 atoms): 302 to 400 s each on 16 vCPUs (AMD EPYC)."]}